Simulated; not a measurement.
{"formula": "ScFeRuSi2", "space_group": "I-4m2", "property": "optical response and colour of a metal", "method": {"name": "r²SCAN", "program": "dft", "known_error": "In our tests on 21 metals, its reflectance near 633 nm missed the measured one by 4 percentage points in the median, but by 19 to 28 in copper, TiN and AuAl₂, and in an earlier test by 38 in VN."}, "notes": ["The spectrum is that of independent particles, without local fields or spin–orbit coupling. The free electrons' damping isn't calculated, but taken as 0.1 eV. The transitions between bands are smeared by 0.1 eV, and their lifetimes, which would smooth peaks and dips, are left out.", "A reflectance is a flat surface's at normal incidence, and the colour is that of its mirror reflection in daylight. They and ε are means over polarisations. The film is free-standing and has that mean ε, and the sunlight is AM1.5G. The sphere is far smaller than the wavelength, and a value for a range is a mean over photon energy.", "These are the figures of the magnetic order that is given, and can change much with that order. The plasma energy and colour can be far off if the moments are false. Its magnetic order, with its orbitals, has less symmetry than the structure, and so adds to any difference between polarisations. Domains, or warmth, would average that part out.", "The lowest plasmon is taken as the first energy at which ε₁ rises through zero with an ε₂ under 2, or under 5 if that zero is sharp. The strongest peak of energy loss can lie far higher. Over 8 eV ε₁ often grazes zero, so the plasmon can be many eV wide, and another zero could have counted. Its energy hasn't been tested against measurement.", "The remaining notes are on the crystal's structure and ground state.", "r²SCAN puts the magnetic metals Cr, Fe and Co too low in energy beside many of their compounds, so one that has been made can seem unstable, most of all where that element is among its competing phases.", "r²SCAN can give a metal moments that are too large, or that the real one lacks, and can choose the wrong order."], "caution": "The crystal's structure or ground state is in some doubt; see the notes after the results.", "structure": {"cell": {"a": 3.846, "c": 10.141}, "sites": [["Sc", "2a", 0, 0, 0], ["Fe", "2c", 0, 0.5, 0.25], ["Ru", "2d", 0, 0.5, 0.75], ["Si", "4e", 0, 0, 0.3847]], "relaxed_in": "r²SCAN", "starting_structure": "a calculated one from the Alexandria database"}, "values": {"unscreened_plasma_energy_of_free_electrons_eV": 2.76, "least_unscreened_plasma_energy_over_polarisations_eV": 2.58, "polarisation_of_plasmon_and_onset": "along c", "lowest_plasmon_eV": 17.81, "interband_onset_eV": null, "reflectance_percent": {"450 nm": 48, "550 nm": 52, "633 nm": 53, "650 nm": 54}, "permittivity_at_633_nm": {"ε1": 0.68, "ε2": 19}, "interband_ε2": {"0.5 eV": 67, "0.75 eV": 43, "1 eV": 36, "1.25 eV": 33, "1.5 eV": 28, "2 eV": 19, "3 eV": 12, "5 eV": 9.0}, "colour_CIELAB": {"L*": 77, "a*": -2, "b*": 4, "C*": 4}, "sunlight_absorbed_by_an_opaque_piece_percent": 44, "daylight_through_a_10_nm_film_percent": 24, "width_of_hyperbolic_range_eV": 0.0, "absorption_of_a_small_sphere_in_water_um2_per_um3": {"400 to 700 nm": 16, "700 to 1350 nm": 4.7}, "mean_interband_ε2_from_800_to_2500_nm": 39}, "ground_state": {"method": "r²SCAN", "program": "dft", "energy_above_hull_meV_per_atom": 86, "magnetic_order": "antiferromagnetic"}, "notes_on_the_results": {"notes": ["The free electrons' plasma energy is 2.76 eV (2.6 across c and 3.0 along c). The plasmon is given for light polarised along c, where the crystal conducts best. That polarisation's ε₁ first rises through zero at 0.58 eV, but with an ε₂ of 61 that is too damped to count as a plasmon. The lowest zero that is sharp, or has little loss, is the plasmon at 17.81 eV.", "For light polarised along c, the ε₂ of the transitions between bands is already over 1 at 0.3 eV, the lowest energy that is looked at, so no onset is given. A clear window, in which it stays under 1 just above the plasmon, is looked for only where the plasmon lies under 5 eV.", "At 633 nm, by axis, ε is 2.5 + 21i across c and −3.0 + 16i along c.", "The absorption of a small sphere of it in water has no strong, clear peak between 0.5 and 5 eV, but rises to 50 μm² per μm³ by 5 eV. The sphere's plasmon needs ε₁ near −3.5 and a small ε₂.", "From 4.89 eV to 6.45 eV, ε₁ is negative for one polarisation and positive for another, and that is the widest of several such stretches. But to count as hyperbolic it has to be larger in size than ε₂ in both, and no such range is 0.05 eV wide. Within that stretch it comes nearest at 5.24 eV, where ε is −0.57 + 8.4i across c and 1.2 + 7.9i along c.", "The remaining notes are on the crystal's structure and ground state.", "In its magnetic order, a distortion shifts atoms by up to 0.01 Å, which is averaged out in the structure that is given."]}, "run_times": {"this_property": ["r²SCAN single point with independent-particle optics (10 atoms, 750 k-points, 128 bands, k·p interpolation between the k-points, spin-polarised): 3.9 min on 16 vCPUs (Intel Xeon)."]}}